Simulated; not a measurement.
{"formula": "FeRh5Zn2B2", "space_group": "P4/mbm", "property": "orbital make-up of the electronic states", "method": {"name": "r²SCAN, with Löwdin's projections of the states", "program": "our DFT code", "known_error": "In our tests on 61 crystals, our DFT code and VASP agreed within 0.05 eV on a centre and 1 point on a share nine times in ten, but another choice of orbitals often changes a share by 10 to 60% of itself, and typically moves a centre by 0.1 eV, or by 0.3 for an early metal's d and 0.7 for a metal's p."}, "notes": ["Our DFT code projects the states on free atoms' orbitals, made orthogonal by Löwdin's method, and our own script averages over energy, so counts and shares are approximate.", "A shell's centre is the mean energy of the middle 80% of its filled states, over all its element's atoms, and its marks are the means around their 10% and 90% points. Its count includes its share of the bonds, so a formally empty shell has one too.", "In our tests against measurement (in arXiv:1505.05245 and arXiv:2007.11150), r²SCAN put the d states of Zn and Cd 1.6 to 3.2 eV too high.", "Energies are from the Fermi level, and states are counted down to −12 eV, or −17 for Zn 3d and B 2p. A shell may have gaps between its marks, so its centre is a mean and needn't be a level. Weight in a distant band can pull a mark far out, and the centre too.", "Densities of states are of both spins, and are converged to about 5%, except beside narrow peaks and in dips. Those at the Fermi level are averaged over about 0.1 eV, so beside a steep edge they take in its tail.", "The rest of the states lies in shells that aren't named, such as most elements' outer s, or in no orbital, as between the atoms. Most metals' empty p shells aren't projected on, so their neighbours' counts and shares take in part of that weight.", "The remaining notes are on the crystal's structure and ground state.", "r²SCAN puts the magnetic metals Cr, Fe and Co too low in energy beside many of their compounds, so one that has been made can seem unstable, most of all where that element is among its competing phases.", "r²SCAN can give a metal moments that are too large, or that the real one lacks, and can choose the wrong order."], "structure": {"cell": {"a": 9.264, "c": 2.864}, "sites": [["Fe", "2a", 0, 0, 0], ["Rh", "2c", 0, 0.5, 0.5], ["Rh", "8j", 0.0728, 0.2136, 0.5], ["Zn", "4g", 0.177, 0.677, 0], ["B", "4g", 0.3732, 0.8732, 0]], "relaxed_in": "r²SCAN", "starting_structure": "a calculated one from the Alexandria database"}, "values": {"filled_shells": {"Fe 3d": {"electrons_per_atom": 6.4, "centre_eV": -3.85, "lower_mark_eV": -5.5, "upper_mark_eV": -1.4}, "Rh 4d": {"electrons_per_atom": 8.4, "centre_eV": -2.99, "lower_mark_eV": -6.0, "upper_mark_eV": -1.0}, "Zn 3d": {"electrons_per_atom": 10.0, "centre_eV": -7.19, "lower_mark_eV": -7.5, "upper_mark_eV": -6.5}, "B 2p": {"electrons_per_atom": 2.4, "centre_eV": -4.93, "lower_mark_eV": -7.3, "upper_mark_eV": -1.5}}, "states_at_the_fermi_level_per_eV_per_atom": 0.26, "mean_states_per_eV_per_atom_in_ranges_from_the_fermi_level": {"−1.5 to 0 eV": 0.77, "−0.3 to 0 eV": 0.28, "0 to 0.3 eV": 0.29, "0 to 1.5 eV": 0.46}, "shares_at_the_fermi_level_percent": {"Rh 4d": 63, "Fe 3d": 9, "B 2p": 9, "the rest": 18}, "states_at_the_fermi_level_per_eV_per_atom_of_its_element": {"Fe 3d": 0.24, "Rh 4d": 0.33, "Zn 3d": 0.006, "B 2p": 0.12}}, "ground_state": {"method": "r²SCAN", "program": "our DFT code", "energy_above_hull_meV_per_atom": 66, "magnetic_order": "antiferromagnetic"}, "notes_on_the_results": {"notes": ["Within 1.5 eV of the Fermi level the density of states, per eV and atom and averaged over about 0.1 eV, is highest (1.27) at the lower end of that range. Within 1.5 eV of the Fermi level it is lowest (0.26) at the Fermi level."]}, "run_times": {"this_property": ["Our DFT code, r²SCAN single point with density of states (40 atoms, 108 k-points, 575-point k-mesh for the density of states, spin-polarised): 5.1 min on 16 vCPUs (Intel Xeon)."]}}